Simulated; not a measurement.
{"formula": "Ba3In2Ga3", "space_group": "P6_3/mmc", "property": "orbital make-up of the electronic states", "method": {"name": "r²SCAN, with Löwdin's projections of the states", "program": "our DFT code", "known_error": "In our tests on 61 crystals, our DFT code and VASP agreed within 0.05 eV on a centre and 1 point on a share nine times in ten, but another choice of orbitals often changes a share by 10 to 60% of itself, and typically moves a centre by 0.1 eV, or by 0.3 for an early metal's d and 0.7 for a metal's p."}, "notes": ["Our DFT code projects the states on free atoms' orbitals, made orthogonal by Löwdin's method, and our own script averages over energy, so counts and shares are approximate.", "A shell's centre is the mean energy of the middle 80% of its filled states, over all its element's atoms, and its marks are the means around their 10% and 90% points. Its count includes its share of the bonds, so a formally empty shell has one too.", "Energies are from the Fermi level, and states are counted down to −17 eV. A shell may have gaps between its marks, so its centre is a mean and needn't be a level. Weight in a distant band can pull a mark far out, and the centre too.", "Densities of states are of both spins, and are converged to about 5%, except beside narrow peaks and in dips. Those at the Fermi level are averaged over about 0.1 eV, so beside a steep edge they take in its tail.", "The rest of the states lies in shells that aren't named, such as most elements' outer s, or in no orbital, as between the atoms. Most metals' empty p shells aren't projected on, so their neighbours' counts and shares take in part of that weight.", "The empty d shell of Ba is projected on for the shares, and not for the counts.", "The d shell of Ba is wide enough to take in part of the neighbours' states, so its weight at the Fermi level can be too high.", "These states are calculated without spin–orbit coupling, which would split Ba 5p and In 5p."], "values": {"filled_shells": {"Ba 5p": {"electrons_per_atom": 5.9, "centre_eV": -14.44, "lower_mark_eV": -15.0, "upper_mark_eV": -14.0}, "In 5s": {"electrons_per_atom": 1.3, "centre_eV": -5.26, "lower_mark_eV": -8.3, "upper_mark_eV": -2.5}, "In 5p": {"electrons_per_atom": 2.6, "centre_eV": -2.17, "lower_mark_eV": -7.3, "upper_mark_eV": -0.6}, "Ga 4s": {"electrons_per_atom": 1.1, "centre_eV": -6.42, "lower_mark_eV": -8.9, "upper_mark_eV": -3.1}, "Ga 4p": {"electrons_per_atom": 2.6, "centre_eV": -2.69, "lower_mark_eV": -8.0, "upper_mark_eV": -0.6}}, "states_at_the_fermi_level_per_eV_per_atom": 0.4, "mean_states_per_eV_per_atom_in_ranges_from_the_fermi_level": {"−1.5 to 0 eV": 0.5, "−0.3 to 0 eV": 0.46, "0 to 0.3 eV": 0.39, "0 to 1.5 eV": 0.58}, "shares_at_the_fermi_level_percent": {"Ba 5d": 42, "Ga 4p": 30, "In 5p": 16, "Ga 4s": 3, "In 5s": 2, "the rest": 7}, "states_at_the_fermi_level_per_eV_per_atom_of_its_element": {"Ba 5d": 0.45, "In 5s": 0.025, "In 5p": 0.25, "Ga 4s": 0.031, "Ga 4p": 0.33}}, "structure": {"cell": {"a": 6.373, "c": 13.906}, "sites": [["Ba", "2a", 0, 0, 0], ["Ba", "4f", "1/3", "2/3", 0.1251], ["In", "4f", "1/3", "2/3", 0.6261], ["Ga", "6h", 0.8673, 0.7346, 0.25]], "relaxed_in": "r²SCAN", "starting_structure": "a calculated one, made by putting other elements into a structure from the Materials Project or the Crystallography Open Database and relaxing it with the learned potential PET-OMat"}, "ground_state": {"method": "r²SCAN", "program": "our DFT code", "energy_above_hull_meV_per_atom": 50, "magnetic_order": "none"}, "notes_on_the_results": {"notes": ["Within 1.5 eV of the Fermi level the density of states, per eV and atom and averaged over about 0.1 eV, is highest (0.83) at +1.45 eV. Within 1.5 eV of the Fermi level it is lowest (0.27) at −0.60 eV."]}, "run_times": {"this_property": ["Our DFT code, r²SCAN single point with density of states, 2 runs (16 atoms, 147 k-points, 720-point k-mesh for the density of states): 31 to 35 s each on 16 vCPUs (AMD EPYC).", "Of these, the runs added for the analysis of the shells (methods run: r²SCAN) used 8.3 vCPU-minutes.", "Of these, the runs added for the analysis of the Fermi level (methods run: r²SCAN) used 9.3 vCPU-minutes.", "A calculation may also rest on runs that weren't added for it."]}}